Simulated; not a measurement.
{"formula": "Ca2Ta2O7", "space_group": "Fd-3m", "property": "refractive index and optical absorption", "method": {"name": "r²SCAN by independent particles, moved to HSE06's gap, without excitons, local fields, phonons or spin–orbit coupling", "program": "dft", "known_error": "In our tests on 54 crystals with direct gaps over 1.2 eV, it missed the refractive index measured below the gap by 3% on average, while Abbe numbers were about a quarter too high, and absorption near the edge was often only half the measured."}, "notes": ["The onsets share the error of HSE06's gap. In our tests on 25 oxides of early transition metals to which it gave 2 to 4 eV, HSE06 missed the measured gap, mostly an edge of absorption, by 0.4 eV on average, and was usually too wide.", "The remaining notes are on the crystal's structure and ground state.", "A real form can lie above another if it is made at high pressure or temperature. DFT can also misrank two forms, as r²SCAN puts rutile above anatase, and hcp Co above bcc.", "The gap in r²SCAN is typically 20 to 30% too narrow, by our tests."], "structure": {"origin_choice": 2, "cell": {"a": 10.432}, "sites": [["Ca", "16c", 0, 0, 0], ["Ta", "16d", 0.5, 0.5, 0.5], ["O", "8a", 0.125, 0.125, 0.125], ["O", "48f", 0.4326, 0.125, 0.125]], "relaxed_in": "r²SCAN", "starting_structure": "a measured one from the Crystallography Open Database"}, "values": {"refractive_index_at_long_wavelengths": 2.03, "electronic_permittivity": 4.13, "refractive_index_at_589_nm": 2.08, "abbe_number": 30, "onset_of_direct_absorption_at_1_per_μm_eV": 4.22, "onset_above_band_gap_eV": 0.43, "onset_of_direct_absorption_at_10_per_μm_eV": 5.37, "direct_absorption_at_589_nm_per_μm": 0, "efficiency_of_an_ideal_solar_cell_0.5_μm_thick_by_direct_absorption_percent": 0.1}, "ground_state": {"method": "r²SCAN", "program": "dft", "energy_above_hull_meV_per_atom": 15, "magnetic_order": "none"}, "notes_on_the_results": {"notes": ["Every transition is moved up by 1.02 eV, which makes the least direct gap 3.79 eV, as in HSE06. That is also its band gap.", "The transition across r²SCAN's least direct gap, at Γ, is weak: its Kane energy 2|p|²/m is 0.08 eV, as a mean over polarisations. Several states lie at each end, and the Kane energy is summed over those at one end. The first transition at that point whose mean Kane energy is 1 eV or more lies 2.02 eV higher.", "Direct absorption that is under 1 per μm, but can still matter in a thick piece, begins at the least direct gap of 3.79 eV.", "Up to 11 eV, the mean ε₂, smoothed, has 5 peaks, of which the lowest in energy and the most prominent are 0.28 at 4.5 eV, 0.92 at 5.4 eV, 9.8 at 6.8 eV and 5.3 at 10.8 eV.", "The remaining notes are on the crystal's structure and ground state.", "The crystal lies 15 meV per atom above another structure of this formula, one built by analogy with a form of Ca₂Nb₂O₇, in space group P2_1."]}, "run_times": {"this_property": ["HSE06 single point (22 atoms, 3×3×3 k-mesh): 26 s on 16 vCPUs (AMD EPYC).", "r²SCAN single point with independent-particle optics, 2 runs (22 atoms, 4×4×4 k-mesh): 16 s (1 k-point for the optics, 74 empty bands) and 2.7 min (103 empty bands) on 4 vCPUs.", "Together these used 19 vCPU-minutes."]}}